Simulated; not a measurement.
{"formula": "Pb4TeBr6", "space_group": "Cm", "property": "electric field gradients and quadrupole couplings", "method": {"name": "r²SCAN+rVV10", "program": "dft", "known_error": "In our tests on 74 crystals, 83 quadrupole couplings of various elements lay typically 10% from the measured ones, and within 25% four times in five, though small ones can be far off."}, "notes": ["The gradients are for atoms at rest. Vzz is the tensor's principal value of largest size. A coupling is the size of eQVzz/h, for the isotope's tabulated quadrupole moment Q (Stone, IAEA, INDC(NDS)-0833, 2021). A site's number counts its element's sites in the structure's order.", "Spin–orbit coupling is left out, which can move the gradients at and beside Pb and Te. In our tests it moved some heavy elements' by next to nothing, and Bi's in Bi₂Se₃ by over half.", "We haven't compared a gradient at Pb1, Pb2, Pb3 and Pb4 with measurement, so the known error doesn't cover it.", "The remaining notes are on the crystal's structure and ground state.", "Without spin–orbit coupling, the gap in r²SCAN+rVV10 of a compound of Pb, Bi or Po can be far wider than the real one, as it is in PbTe and Bi₂Te₃.", "With spin–orbit coupling a gap in r²SCAN+rVV10 is usually too narrow, so it needn't be nearer the real one than the gap without."], "caution": "Some of these results are doubtful; see the notes after them.", "structure": {"cell": {"a": 18.112, "b": 4.482, "c": 9.808, "beta": 120.52}, "sites": [["Pb", "2a", 0, 0, 0], ["Pb", "2a", 0.2235, 0, 0.4922], ["Pb", "2a", 0.4567, 0, 0.4367], ["Pb", "2a", 0.7103, 0, 0.9418], ["Te", "2a", 0.1994, 0, 0.143], ["Br", "2a", 0.0881, 0, 0.6142], ["Br", "2a", 0.3268, 0, 0.855], ["Br", "2a", 0.514, 0, 0.8124], ["Br", "2a", 0.575, 0, 0.2918], ["Br", "2a", 0.8439, 0, 0.5403], ["Br", "2a", 0.896, 0, 0.1992]], "relaxed_in": "r²SCAN+rVV10", "starting_structure": "a calculated one from the Alexandria database"}, "values": {"sites": {"Pb1": {"Vzz_1e21_V_per_m2": -35.6, "asymmetry": 0.16}, "Pb2": {"Vzz_1e21_V_per_m2": -21.0, "asymmetry": 0.24}, "Pb3": {"Vzz_1e21_V_per_m2": 8.95, "asymmetry": 0.6}, "Pb4": {"Vzz_1e21_V_per_m2": 36.5, "asymmetry": 0.16}, "Te": {"Vzz_1e21_V_per_m2": 9.15, "asymmetry": 0.46}, "Br1": {"Vzz_1e21_V_per_m2": -9.99, "asymmetry": 0.34, "Vzz_axis": "at 83° to its shortest bond (to Pb)", "isotope": "79Br", "quadrupole_coupling_size_MHz": 74.6, "highest_NQR_line_MHz": 38.0}, "Br2": {"Vzz_1e21_V_per_m2": 6.22, "asymmetry": 0.08, "Vzz_axis": "towards a neighbouring Pb", "isotope": "79Br", "quadrupole_coupling_size_MHz": 46.4, "highest_NQR_line_MHz": 23.2}, "Br3": {"Vzz_1e21_V_per_m2": -9.8, "asymmetry": 0.2, "Vzz_axis": "towards a neighbouring Pb", "isotope": "79Br", "quadrupole_coupling_size_MHz": 73.1, "highest_NQR_line_MHz": 36.8}, "Br4": {"Vzz_1e21_V_per_m2": 2.49, "asymmetry": 0.96, "Vzz_axis": "at 57° to its shortest bond (to Pb)", "isotope": "79Br", "quadrupole_coupling_size_MHz": 18.6, "highest_NQR_line_MHz": 10.6}, "Br5": {"Vzz_1e21_V_per_m2": -19.5, "asymmetry": 0.18, "Vzz_axis": "at 84° to its shortest bond (to Pb)", "isotope": "79Br", "quadrupole_coupling_size_MHz": 146, "highest_NQR_line_MHz": 73.2}, "Br6": {"Vzz_1e21_V_per_m2": -8.51, "asymmetry": 0.4, "Vzz_axis": "at 63° to its shortest bond (to Pb)", "isotope": "79Br", "quadrupole_coupling_size_MHz": 63.5, "highest_NQR_line_MHz": 32.6}}}, "ground_state": {"method": "r²SCAN+rVV10", "program": "dft", "energy_above_hull_meV_per_atom": 27, "magnetic_order": "none"}, "notes_on_the_results": {"notes": ["By Löwdin's projections, Br1's p orbital along the axis of Vzz holds 1.86 electrons, and the two across it 1.77 each on average; Br3's p orbital along the axis of Vzz holds 1.84 electrons, and the two across it 1.75 each on average; Br5's p orbital along the axis of Vzz holds 1.92 electrons, and the two across it 1.74 each on average. These counts move charge from anions to cations, so they compare only between sites with like neighbours, and to about 0.03 electron. In our tests an imbalance of under 0.2 electron followed the gradient poorly.", "Where the asymmetry is near 1, Vzz's sign and axis say little.", "The remaining notes are on the crystal's structure and ground state.", "The crystal's relaxation moved far from the starting structure."]}, "run_times": {"this_property": ["r²SCAN+rVV10 single point with electric field gradients (11 atoms, 120 k-points): 28 s on 16 vCPUs (Intel Xeon).", "r²SCAN+rVV10 single point (11 atoms, 120 k-points): 35 s on 16 vCPUs (Intel Xeon).", "Together these used 17 vCPU-minutes."]}}